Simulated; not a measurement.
{"step": "Rh(EtCp)(cod)* → Rh(EtCp)* + cod*", "covered_by": "O*, 14 in the cell, or 7.9 a nm²", "abbreviations": {"EtCp": "ethylcyclopentadienyl, C7H9", "cod": "1,5-cyclooctadiene, C8H12"}, "face": "Rh(211)", "about": "Part of a network of reactions for the thermal atomic layer deposition of Rh on itself. The slab was cut from the crystal at rev-vdW-DF2's lattice (a = 3.811 Å), and is 8.4 Å thick, with its lowest 50% of atoms held. It has (111) terraces three atoms wide, between (100) steps. In rev-vdW-DF2's tests of this slab with Cl, CO and an adatom, a finer k-mesh than the energies' moved an energy of adsorption by up to 0.02 eV (1.3%), a wider cell (where the site was the same) by 0.006 eV (0.4%), and more held layers by 0.03 eV (1.7%), where the percentages are of those energies' mean size. The clean slab has no moment in rev-vdW-DF2, but r²SCAN+rVV10 has a magnetic state that is 2 meV an atom lower, which isn't used.", "method": "Plane-wave PAW DFT in our DFT code. rev-vdW-DF2 made the structures and vibrations, from starts that learned potentials proposed, and r²SCAN+rVV10, optB88-vdW and RPBE are single points on those structures. optB88-vdW is close kin to rev-vdW-DF2, so their agreement shows little. RPBE has no dispersion, so it binds large fragments too weakly, to the slab and to each other. A star marks what is adsorbed. Energies are electronic, with no zero-point energy unless they say so. PET-MAD ran with D3 dispersion. The slab is Rh120, with its lowest 60 atoms held, in a cell of 1.78 nm² by 30 Å, with a dipole correction. Its k-mesh is 2×2 shifted for structures and 2×2 shifted for energies, which are extrapolated from a Gaussian smearing of 0.2 eV. Each energy had a search for lower electronic states. rev-vdW-DF2's also tested for a magnet, and the other methods have spin only where it found one. In a bond or a structure the slab's atoms are marked (s) and the layer's (l), and z is from the slab's highest atom under the layer alone. Atoms count as bonded within 1.22 times the sum of their covalent radii plus 0.1 Å, and hollows of different stacking aren't told apart. Wavenumbers are with the slab held still, so by the reduced mass the stretch of a bond to one of its atoms is too low, by up to about half where that atom is much the lighter. The layer is held still too, so the stretch of a heavy atom's bond to one of its light atoms can be several times too low. The layer's copies are spectators, and whatever the equation names is added to them. Every structure has that same count, which stay whole on the slab but are arranged anew, and its energy is taken against the layer alone, as its own search arranged it, which needn't be the lowest way. What is added can squeeze the spectators into the rest of a small cell, which can cost more than on a wide face at this coverage. Only a metal atom that is added, bare or in a complex, may bond to spectators, and not if one of its ligands is their like. Any other bond to one counts as another species, and so as another step. Whether such a layer would form, or last at a process's temperature, isn't tested here. Each reactant and product is at its lowest found, in a cell of its own with the whole layer. But Rh(EtCp)(cod)* was sought by landing the free molecule, so a lower form may lie behind a barrier. A path may pass through such a form, and the values still count from the given one.", "the_layer_alone_in_rev-vdW-DF2": {"copies_by_their_bonds": {"O to 3 Rh": 13, "O to 2 Rh": 1}}, "search": "The learned potential PET-MAD began 64 scans, tried tops in 272 further arrangements of the spectators, and refined the lowest. A further search put DFT's top on the clean face among the spectators. DFT tried only the lowest few paths, and a lower one may exist. Moves between sites, of the spectators too, are taken to be faster than the step.", "known_errors": ["Against 15 barriers of small molecules on Ru, Rh, Ir and NiAl, derived from measurements (three are those of functionals that match molecular beams, one of them RPBE), the mean absolute error was 0.41 eV (46% of the mean size) in rev-vdW-DF2, 0.50 (55%) in r²SCAN+rVV10, 0.35 (39%) in optB88-vdW and 0.16 (18%) in RPBE. On average rev-vdW-DF2 put the 7 from the gas 0.56 eV (77%) too low, the 5 splittings on the surface 0.29 eV (31%) too low and the 3 recombinations 0.28 eV (22%) too high. In rev-vdW-DF2, 29 differences between them of over 0.2 eV (0.87 on average) were 58% off, and 86% had the right sign. So rev-vdW-DF2 missed our pass mark (0.2 eV and 25%, with differences under 50% off and 85% right in sign). RPBE met it. Trends between faces are barely tested. No measured case had a halogen, a precursor or a large ligand, or was on Mo or a silicide.", "In all 26 whole reactions that were checked against tabulated enthalpies (of metal halides, carbonyls and RuO₄), all four methods put the way from the gaseous precursor to the film too far uphill, by a mean 1.6 to 1.9 eV a molecule (47% to 57% of the mean size). Their spread doesn't show this error, and how it's shared among the steps is unknown.", "That check is of clean faces. Among spectators only two values were checked, water's binding among O on Ru and CO's barrier to burning among O on Rh (with 0.44 of a layer, against the measured 0.5), and the mean absolute error was 0.18 eV (20% of the mean size) in rev-vdW-DF2, 0.33 (37%) in r²SCAN+rVV10, 0.18 (21%) in optB88-vdW and 0.27 (30%) in RPBE. These are too few for a pass.", "A lower arrangement may exist. A fragment that is no step's reactant has seldom had such a start.", "Of 161 random states and tops on covered faces, a search twice as long from another seed found one lower by over 0.1 eV for 29 (18%), by 1.12 eV at most, and only a higher one for 25. It found one for 1 of the 2 that had none.", "In 14 random cases with no spin in the narrower cells, VASP's r²SCAN+rVV10 gave the saddles' heights over their two ends within 0.008 eV of this program's on average (1.0% of their mean size), and 0.04 eV at worst."], "outcome": "The top is a saddle that was converged on DFT's forces, with a negative curvature along its mode. DFT relaxations from its two sides gave the structures before and after it. Those could stop at 0.05 eV/Å, so either may be a shelf and no true minimum. It's the highest point of a path of several stages, not all of which DFT followed.", "top_above_the_reactants_eV": {"covered": {"rev-vdW-DF2": 1.72, "r²SCAN+rVV10": 1.46, "optB88-vdW": 1.64, "RPBE": 2.19, "range": "0.73 eV, 42% of their mean size (0.26 eV without RPBE)"}, "clean": {"rev-vdW-DF2": 0.43, "r²SCAN+rVV10": 0.47, "optB88-vdW": 0.45, "RPBE": 0.39}}, "top_above_the_free_molecule_eV": {"covered": {"rev-vdW-DF2": 0.17, "r²SCAN+rVV10": -0.42, "optB88-vdW": -0.2, "RPBE": 2.39, "range": "2.81 eV, 353% of their mean size (0.59 eV without RPBE)", "signs": "differ"}, "clean": {"rev-vdW-DF2": -2.82, "r²SCAN+rVV10": -3.42, "optB88-vdW": -2.72, "RPBE": 0.7}}, "rise_of_the_top_from_the_clean_face_eV": {"rev-vdW-DF2": 2.99, "r²SCAN+rVV10": 3.0, "optB88-vdW": 2.52, "RPBE": 1.69, "range": "1.31 eV, 51% of their mean size (0.48 eV without RPBE)", "signs": "agree"}, "entrance": "PET-MAD pressed the molecule through the layer onto the slab and lifted it off in several ways, and DFT relaxed only the highest point of the lowest one or two, with the height of its centre held and springs that keep its bonds from stretching far, which can raise it. A point whose layer then moved by over 0.8 Å is passed over, so the easiest way in may be lower. It lay 3.3 Å from the slab, and at -0.59 eV against the free molecule in rev-vdW-DF2. So no clear barrier over the gas was seen, but the potential may hide one further in.", "rates": {"about": "By transition-state theory, at kT/h over the highest in free energy of the top and the two sides, with no tunnelling, diffusion or count of equivalent paths. Where two fragments meet, a constant is per site, and is to be multiplied by both coverages. The adsorbate's atoms vibrate harmonically on a rigid slab, with imaginary modes and those under 50 cm⁻¹ raised to that, which understates the entropy of what is loosely bound. They leave out the layer's own vibrations and the entropy of its arrangements. The products apart have no energy here, so no rise to them is counted.", "°C": [200, 300, 400], "forward": {"rev-vdW-DF2_zero_point_change_to_the_top_eV": -0.09, "rev-vdW-DF2_prefactor_over_the_top_at_300_°C_per_s": "5.5e+13", "log10_rate_constant_per_s": {"rev-vdW-DF2": [-3.7, -0.6, 1.6], "r²SCAN+rVV10": [-0.9, 1.7, 3.6], "optB88-vdW": [-2.8, 0.2, 2.3], "RPBE": [-8.7, -4.7, -1.9], "range": [7.8, 6.4, 5.5], "range_without_RPBE": [2.8, 2.3, 2.0]}}, "from_the_gas": {"about": "Of an ideal gas that is trapped at every collision, and then either leaves or takes this step, on 15 sites a nm². It assumes a free way to where the path begins, which may be a ready hole in the layer, so the real chance may be orders of magnitude lower.", "collisions_per_site_and_s_at_10_Pa": [4600.0, 4200.0, 3900.0], "log10_chance_per_collision_if_the_way_in_is_free": {"rev-vdW-DF2": [-6.2, -5.8, -5.4], "r²SCAN+rVV10": [-0.3, -0.7, -1.1], "optB88-vdW": [-2.3, -2.6, -2.7], "RPBE": [-29.9, -25.3, -22.1], "range": [29.6, 24.6, 21.0], "range_without_RPBE": [5.9, 5.1, 4.3]}}}, "in_rev-vdW-DF2": {"apart": {"Rh(EtCp)(cod)*": "C to 1 Rh"}, "along_the_path": {"before": {"eV_against_the_top_on_the_structures_mesh": -0.59, "parting_Rh1–C18_Å": 2.23, "bonded": "Rh to 3 Rh; C to 1 Rh (×3)"}, "top": {"eV_against_the_top_on_the_structures_mesh": 0.0, "parting_Rh1–C18_Å": 2.92, "bonded": "Rh to 4 Rh; C to 1 Rh (×3)"}, "after": {"eV_against_the_top_on_the_structures_mesh": -0.27, "parting_Rh1–C18_Å": 3.32, "bonded": "Rh to 4 Rh; C to 1 Rh (×5)"}}, "at_the_top": {"bonds_to_the_slab_Å": {"Rh1–Rh(s)": [2.46, 2.52, 2.71, 2.97], "C9–Rh(s)": [2.27], "C10–Rh(s)": [2.19], "C12–Rh(s)": [2.17]}, "own_bonds_Å": {"C2–C6": 1.54, "C6–C9": 1.5, "C9–C10": 1.44, "C10–C12": 1.47, "Rh1–C14": 2.14, "C12–C14": 1.48, "Rh1–C16": 2.17, "C9–C16": 1.47, "C14–C16": 1.43, "C18–C20": 1.37, "C20–C22": 1.5, "C22–C25": 1.54, "C25–C28": 1.51, "C28–C30": 1.34, "C30–C32": 1.5, "C18–C35": 1.5, "C32–C35": 1.54}, "bader_charge_e": 0.4, "bader_charges_e": {"Rh1": 0.22, "C2": 0.03, "C6": 0.05, "C9": -0.06, "C10": -0.09, "C12": -0.08, "C14": -0.07, "C16": -0.1, "C18": -0.1, "C20": -0.08, "C22": 0.04, "C25": 0.06, "C28": -0.04, "C30": -0.05, "C32": 0.04, "C35": 0.05}, "work_function_eV": {"the_layer_alone": 5.82, "with_it": 4.89}, "wavenumbers_cm-1": "45i 33 44 48 61 65 68 74 87 105 123 135 143 148 164 195 213 223 248 267 325 336 357 358 375 432 465 489 584 595 622 640 642 698 716 747 772 785 789 795 808 830 842 867 868 875 891 926 942 946 961 965 979 981 999 1016 1022 1024 1066 1073 1134 1165 1170 1186 1186 1214 1230 1240 1257 1260 1290 1291 1303 1312 1334 1342 1344 1354 1368 1387 1400 1401 1415 1431 1431 1442 1452 1471 1556 1660 2823 2907 2917 2927 2930 2936 2943 2944 2958 2981 3000 3013 3015 3021 3025 3027 3032 3042 3071 3083 3098", "to_the_nearest_spectators_Å": ["H7–O(l) 2.13", "H21–O(l) 2.13", "H24–O(l) 2.46"], "structure_Å": "Rh1 0.00 0.00 1.18; C2 3.29 3.15 3.79; H3 3.46 4.19 4.10; H4 2.79 2.62 4.62; H5 4.26 2.68 3.61; C6 2.42 3.12 2.51; H7 2.96 3.66 1.72; H8 1.47 3.64 2.70; C9 2.15 1.70 2.10; C10 3.10 0.81 1.49; H11 4.12 1.09 1.20; C12 2.72 -0.58 1.77; H13 3.48 -1.35 1.96; C14 1.50 -0.50 2.62; H15 1.18 -1.33 3.25; C16 1.16 0.88 2.80; H17 0.49 1.28 3.56; C18 -2.74 -0.76 1.83; H19 -2.13 -0.97 0.93; C20 -3.22 0.51 1.95; H21 -2.87 1.23 1.21; C22 -4.02 1.11 3.08; H23 -3.69 2.16 3.17; H24 -5.08 1.18 2.78; C25 -3.93 0.41 4.45; H26 -4.48 1.04 5.17; H27 -4.45 -0.55 4.42; C28 -2.51 0.25 4.94; H29 -2.14 1.07 5.57; C30 -1.67 -0.76 4.69; H31 -0.68 -0.70 5.17; C32 -1.88 -2.00 3.86; H33 -0.91 -2.26 3.39; H34 -2.11 -2.86 4.52; C35 -2.94 -1.94 2.75; H36 -2.85 -2.86 2.16; H37 -3.96 -1.94 3.16; Rh(s) -0.88 1.90 -0.92; Rh(s) -0.57 -0.64 -1.13; Rh(s) 1.70 1.35 -0.10; Rh(s) 1.98 -1.33 -0.12; O(l) 4.07 4.22 0.00; O(l) -2.34 2.87 -0.04; O(l) -6.41 0.93 0.73"}}, "notes": ["Rh(EtCp)(cod)* is bound differently on the clean face (Rh to 5 Rh; C to 1 Rh (×5)), so the two faces' values are of unlike states.", "On the clean face, the reactants are still whole on both sides of the saddle, so it only changes how they're bound.", "The two faces' tops are bound in unlike ways, so their difference includes a change of path.", "In RPBE the reactant lies above the free molecule at this structure, so barriers and rates from that state mean little there."], "doubts": ["Some of these results are doubtful; see the notes after them."], "notes_on_the_results": {"doubts": ["Rh(EtCp)(cod)* on the clean face has a ring that lies on the slab, and holds its Rh by only one carbon, so it's well on the way to splitting.", "In rev-vdW-DF2 1 of 5 starts of Rh(EtCp)(cod)* on the clean face didn't stay as they were. The lowest of those became Rh(cod)* + (EtCp)*, 1.08 eV below the given state, which may be short-lived."]}, "run_times": ["a search for a fragment's layers with the learned potential PET-MAD (160 atoms): 5,590 s on 16 vCPUs (Intel Xeon).", "anneals by molecular dynamics, and relaxations with a learned potential, and not DFT (134 atoms): 45 s on one shared H100.", "relaxations with a learned potential, and not DFT (134 atoms): 1 s on one shared H100.", "rev-vdW-DF2 relaxation of a slab in our DFT code, 5 runs (134 atoms): 206 to 1,100 s each on 16 vCPUs (AMD EPYC, Intel Xeon).", "rev-vdW-DF2 single point on a slab in our DFT code, with a search for lower electronic states, 4 runs (134 to 171 atoms): 123 to 986 s each on 16 vCPUs (AMD EPYC, Intel Xeon).", "a search for a fragment's poses with the learned potential PET-MAD (157 atoms): 3,440 s on 16 vCPUs (AMD EPYC).", "a search for a step's saddles with the learned potential PET-MAD, 3 runs (157 to 171 atoms): 2,021 to 9,991 s each on 16 vCPUs (AMD EPYC).", "a search for a fragment's poses among spectators with the learned potential PET-MAD (171 atoms): 2,919 s on 16 vCPUs (AMD EPYC).", "rev-vdW-DF2 search for a saddle and its ends in our DFT code, with the learned potential PET-MAD choosing the steps (171 atoms): 9,150 s on 16 vCPUs (Intel Xeon).", "r²SCAN+rVV10 single point on a slab in our DFT code, with a search for lower electronic states, 2 runs (134 to 171 atoms): 554 to 679 s each on 16 vCPUs (Intel Xeon).", "optB88-vdW single point on a slab in our DFT code, with a search for lower electronic states, 2 runs (134 to 171 atoms): 192 to 284 s each on 16 vCPUs (Intel Xeon).", "RPBE single point on a slab in our DFT code, with a search for lower electronic states, 2 runs (134 to 171 atoms): 86 to 248 s each on 16 vCPUs (AMD EPYC, Intel Xeon).", "rev-vdW-DF2 force constants of an adsorbate by finite differences in our DFT code, 7 runs (171 atoms): 2,221 to 6,094 s each on 16 vCPUs (Intel Xeon)."]}